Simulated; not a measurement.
{"formula": "C18H28FeN14O2Se2", "space_group": "P-1", "property": "band gap under pressure", "method": {"name": "r²SCAN+rVV10, from cells of slightly less and more volume with the shape and atoms relaxed, at 0 K", "program": "dft", "known_error": "In our tests of r²SCAN on nine mostly stiff crystals without moments, the gap's dE/d ln V was on average 1.0 eV from the measured one and its dE/dP 7 meV per GPa, though a soft crystal's error per GPa can be many times that."}, "notes": ["Its molecules, chains or layers are only weakly bound to one another, so the modulus, and any slope per GPa, is rough.", "The remaining notes are on the crystal's structure and ground state.", "The gap in r²SCAN+rVV10 is typically 20 to 30% too narrow, by our tests."], "caution": "Some of these results are doubtful; see the notes after them.", "values": {"gap_slope_with_pressure_meV_per_GPa": -31.4, "gap_slope_with_log_volume_eV": 0.54, "least_direct_gap_slope_with_log_volume_eV": 0.55, "hydrostatic_bulk_modulus_GPa": 17.3}, "structure": {"cell": {"a": 7.381, "b": 9.149, "c": 10.219, "alpha": 114.76, "beta": 91.77, "gamma": 96.06}, "sites": [["Fe", "1a", 0, 0, 0], ["C", "2i", 0.0758, 0.8258, 0.6904], ["C", "2i", 0.1502, 0.7047, 0.0013], ["C", "2i", 0.1571, 0.0793, 0.7696], ["C", "2i", 0.2648, 0.0824, 0.5398], ["C", "2i", 0.2983, 0.269, 0.1568], ["C", "2i", 0.3842, 0.049, 0.1409], ["C", "2i", 0.4082, 0.5038, 0.5322], ["C", "2i", 0.4259, 0.544, 0.6924], ["C", "2i", 0.4711, 0.0845, 0.5362], ["O", "2i", 0.0166, 0.5697, 0.3121], ["N", "2i", 0.0741, 0.8013, 0.9826], ["N", "2i", 0.0859, 0.9673, 0.8111], ["N", "2i", 0.1348, 0.8454, 0.5775], ["N", "2i", 0.1866, 0.0072, 0.6296], ["N", "2i", 0.2429, 0.1098, 0.1005], ["N", "2i", 0.4638, 0.2999, 0.2257], ["N", "2i", 0.4795, 0.8391, 0.7824], ["H", "2i", -0.0652, 0.4251, 0.7733], ["H", "2i", 0.0274, 0.7082, 0.6868], ["H", "2i", 0.0756, 0.6679, 0.3928], ["H", "2i", 0.1849, 0.2088, 0.8353], ["H", "2i", 0.1962, 0.0146, 0.4312], ["H", "2i", 0.2272, 0.2052, 0.5834], ["H", "2i", 0.2222, 0.3603, 0.1503], ["H", "2i", 0.2922, 0.5471, 0.735], ["H", "2i", 0.3211, 0.387, 0.4775], ["H", "2i", 0.3347, 0.5932, 0.5153], ["H", "2i", 0.3877, 0.922, 0.1128], ["H", "2i", 0.4636, 0.8509, 0.3533], ["H", "2i", 0.4832, 0.8446, 0.5232], ["H", "2i", 0.4948, 0.455, 0.7133], ["Se", "2i", 0.2889, 0.5745, 0.0357]], "relaxed_in": "r²SCAN+rVV10", "starting_structure": "a measured one from the Crystallography Open Database"}, "ground_state": {"method": "r²SCAN+rVV10", "program": "dft", "energy_above_hull_meV_per_atom": 198, "band_gap_eV": 2.68, "magnetic_order": "none"}, "notes_on_the_results": {"notes": ["With 2% less and more volume (steps of 0.02 in ln V), and the shape and atoms relaxed, the pressure changes by +0.38 and −0.32 GPa, which is a bulk modulus of 17.3 GPa. Each 1% of volume changes a by 0.27%, b by 0.39% and c by 0.34%, and the angles too.", "The r²SCAN+rVV10 gap changes by −11 meV when squeezed and by +10 meV when stretched, so dE/d ln V is 0.54 eV and dE/dP is −31.4 meV per GPa.", "The gap stays direct, so the least direct gap has nearly the same slope.", "A slope of under 1 eV in the volume is within the method's error, so even its sign is unsure.", "The remaining notes are on the crystal's structure and ground state.", "Its volume ends 10% smaller than in the measured structure from which it began. The calculation leaves out thermal and zero-point expansion.", "An atom of Fe has a shortest bond of 1.89 Å, against 2.14 in the starting structure. So it may have ended in a lower spin state than the real crystal's, and then the structure, moments and gap aren't the real one's."]}, "run_times": {"this_property": ["r²SCAN+rVV10 relaxation in a fixed cell, 11 runs (65 atoms, 60 k-points): from 38 s (1 step) to 2.5 min (10 steps) on 16 vCPUs (AMD EPYC), summing to 19 min.", "r²SCAN+rVV10 single point with band energies, 3 runs (65 atoms, 18 k-points, bands at 65 k-points): 27 to 34 s each on 16 vCPUs (AMD EPYC), summing to 91 s.", "Together these used 5.5 vCPU-hours."]}}